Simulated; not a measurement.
{"step": "TaI* + H* → Ta* + HI*", "face": "ε-TaN(10-11)", "about": "Part of a network of reactions for the thermal atomic layer deposition of TaN on itself. The slab was cut from the crystal at rev-vdW-DF2's lattice (a = 5.210, c = 2.913 Å), and is 9.2 Å thick, with its lowest 58% of atoms held and N outermost. In rev-vdW-DF2 it had the lowest surface energy of 12 endings with the film's own formula, of 4 low-index faces that aren't polar, each in its smallest cell. In rev-vdW-DF2's tests of this slab with Cl, CO and an adatom, a finer k-mesh than the energies' moved an energy of adsorption by up to 0.02 eV (0.7%), a wider cell (where the site was the same) by 0.006 eV (0.3%), and more held layers by 0.03 eV (1.1%), where the percentages are of those energies' mean size. Vibrations are taken on a rigid slab, so by the reduced mass the stretch of a bond to one of its N, other than H's, can be a quarter or more too low. The film is taken to be this form of the crystal, though it may grow in another, or be amorphous.", "method": "Plane-wave PAW DFT in our DFT code. rev-vdW-DF2 made the structures and vibrations, from starts that learned potentials proposed, and r²SCAN+rVV10, optB88-vdW and RPBE are single points on those structures. optB88-vdW is close kin to rev-vdW-DF2, so their agreement shows little, and RPBE has no dispersion, so it binds large fragments too weakly. A star marks what is adsorbed. Each fragment is alone in its cell on a clean face, where a film that grows is crowded and rough. Energies are electronic, with no zero-point energy unless they say so. The slab is Ta48N48, with its lowest 56 atoms held, in a cell of 1.12 nm² by 25 Å, with a dipole correction. Its k-mesh is 2×2 shifted for structures and 3×3 shifted for energies, which are extrapolated from a Gaussian smearing of 0.2 eV. Each energy had a search for lower electronic states. rev-vdW-DF2's also tested for a magnet, and the other methods have spin only where it found one. Wavenumbers are with the slab held still, so by the reduced mass the stretch of a bond to one of its atoms is too low, by up to about half where that atom is much the lighter. Reactants and products are each at their lowest found, and apart, from runs that aren't among those timed here. Atoms count as bonded within 1.22 times the sum of their covalent radii plus 0.1 Å, and hollows of different stacking aren't told apart.", "search": "The learned potential PET-MAD began 36 scans and 80 guesses with the bonds half made, and refined the lowest. DFT tried 1 of the lowest paths, and a lower one may exist. Moves between sites and conformers are taken to be faster than the step. One calculator jumped between all these structures, which is the likely cause of any warning on its trajectory's energy.", "known_errors": ["Against 15 barriers of small molecules on Ru, Rh, Ir and NiAl, derived from measurements (three are those of functionals that match molecular beams, one of them RPBE), the mean absolute error was 0.41 eV (46% of the mean size) in rev-vdW-DF2, 0.50 (55%) in r²SCAN+rVV10, 0.35 (39%) in optB88-vdW and 0.16 (18%) in RPBE. On average rev-vdW-DF2 put the 7 from the gas 0.56 eV (77%) too low, the 5 splittings on the surface 0.29 eV (31%) too low and the 3 recombinations 0.28 eV (22%) too high. In rev-vdW-DF2, 29 differences between them of over 0.2 eV (0.87 on average) were 58% off, and 86% had the right sign. So rev-vdW-DF2 missed our pass mark (0.2 eV and 25%, with differences under 50% off and 85% right in sign). RPBE met it. Trends between faces are barely tested. No measured case had a halogen, a precursor or a large ligand, or was on Mo or a silicide.", "In all 26 whole reactions that were checked against tabulated enthalpies (of metal halides, carbonyls and RuO₄), all four methods put the way from the gaseous precursor to the film too far uphill, by a mean 1.6 to 1.9 eV a molecule (47% to 57% of the mean size). Their spread doesn't show this error, and how it's shared among the steps is unknown.", "A random 162 steps were searched again on PET-MAD alone, about three times as hard and from another seed. In rev-vdW-DF2 its top was over 0.1 eV lower (about 14% of a typical barrier) in 24, and that much higher in 11. Only 10 of the lower ones were converged saddles that lead to the products, and those were at most 0.5 eV lower.", "As a test of the program alone, VASP made r²SCAN+rVV10 single points on the same structures for 1099 steps of smaller fragments without spin. Its barriers differed from our DFT code's by a mean 0.004 eV (0.6% of their mean size), and by at most 0.03."], "outcome": "On the lowest proposed path DFT found no saddle, and its products relaxed straight back to the reactants. The path may rise further, so the barrier is a lower bound for it. The top is no stationary point: DFT relaxed it with its reacting coordinates held where PET-MAD's path was highest, and with springs on any other bond within the adsorbate that was about to part.", "top_above_the_reactants_eV": {"r²SCAN+rVV10": 3.74, "optB88-vdW": 3.49, "RPBE": 3.56}, "reaction_energy_eV": {"rev-vdW-DF2": 2.77, "r²SCAN+rVV10": 3.03, "optB88-vdW": 2.81, "RPBE": 3.03, "range": "0.26 eV, 9% of their mean size (0.26 eV without RPBE)", "signs": "agree"}, "rates": {"about": "By transition-state theory, at kT/h over the highest in free energy of the top and the two sides, with no tunnelling, diffusion or count of equivalent paths. Where two fragments meet, a constant is per site, and is to be multiplied by both coverages. The adsorbate's atoms vibrate harmonically on a rigid slab, with imaginary modes and those under 50 cm⁻¹ raised to that, which understates the entropy of what is loosely bound.", "forward": {"rev-vdW-DF2_zero_point_change_to_the_top_eV": -0.08, "rev-vdW-DF2_prefactor_over_the_top_at_300_°C_per_s": "7.2e+13", "log10_rate_constant_per_s": {"r²SCAN+rVV10": [-25.2, -18.3, -13.4], "optB88-vdW": [-22.6, -16.2, -11.6], "RPBE": [-23.3, -16.8, -12.1], "range_without_RPBE": [2.8, 2.3, 1.9]}}, "backward": {"rev-vdW-DF2_zero_point_change_to_the_top_eV": -0.02, "rev-vdW-DF2_prefactor_over_the_top_at_300_°C_per_s": "2.6e+13", "log10_rate_constant_per_s": {"rev-vdW-DF2": [6.0, 7.4, 8.3], "r²SCAN+rVV10": [6.0, 7.4, 8.3], "optB88-vdW": [6.3, 7.6, 8.5], "RPBE": [7.9, 8.9, 9.6], "range": [1.9, 1.5, 1.3], "range_without_RPBE": [0.3, 0.2, 0.2]}}}, "in_rev-vdW-DF2": {"apart": {"TaI*": "Ta to 2 N and 4 Ta", "H*": "H to 2 Ta", "Ta*": "Ta to 2 N and 4 Ta", "HI*": "I to 2 Ta"}, "along_the_path": {"before": {"eV_against_the_top_on_the_structures_mesh": -3.32, "parting_Ta1–I2_Å": 2.67, "forming_I2–H3_Å": 4.85, "bonded": "Ta to 2 N and 4 Ta; H to 2 Ta"}, "top": {"eV_against_the_top_on_the_structures_mesh": 0.0, "parting_Ta1–I2_Å": 4.87, "forming_I2–H3_Å": 1.62, "bonded": "Ta to 2 N and 4 Ta"}}, "at_the_top": {"bonds_to_the_slab_Å": {"Ta1–N(s)": [2.0, 2.0], "Ta1–Ta(s)": [2.77, 2.82, 3.1, 3.23]}, "own_bonds_Å": {"I2–H3": 1.62}, "bader_charge_e": 0.68, "bader_charges_e": {"Ta1": 0.87, "I2": -0.07, "H3": -0.12}, "work_function_eV": {"clean": 4.28, "with_it": 4.13}, "d_band_centre_of_the_bonded_atoms_when_clean_eV": 0.95, "largest_move_of_a_slab_atom_Å": 0.22, "wavenumbers_cm-1": "305i 88i 19 40 77 132 185 195 1863", "structure_Å": "Ta1 0.00 0.00 0.91; I2 4.25 -1.52 2.75; H3 3.72 -1.56 1.21; Ta(s) -1.69 0.13 -1.28; Ta(s) 0.31 -2.53 -0.86; Ta(s) 0.25 2.71 -0.84; N(s) 0.37 0.66 -0.95; Ta(s) 2.45 0.02 -0.48; N(s) -1.19 -1.44 0.19"}}, "run_times": ["a search for a fragment's poses with the learned potential PET-MAD (98 atoms): 189 s on 16 vCPUs (AMD EPYC).", "a search for a step's saddles with the learned potential PET-MAD (99 atoms): 1,334 s on 16 vCPUs (Intel Xeon).", "rev-vdW-DF2 search for a saddle and its ends in our DFT code, with the learned potential PET-MAD choosing the steps (99 atoms): 1,170 s on 16 vCPUs (AMD EPYC).", "rev-vdW-DF2 relaxation of a slab in our DFT code (96 atoms): 72 s on 16 vCPUs (AMD EPYC).", "rev-vdW-DF2 single point on a slab in our DFT code, with a search for lower electronic states, 3 runs (96 to 99 atoms): 51 to 1,028 s each on 16 vCPUs (Intel Xeon).", "r²SCAN+rVV10 single point on a slab in our DFT code, with a search for lower electronic states, 2 runs (96 to 99 atoms): 226 to 514 s each on 16 vCPUs (AMD EPYC, Intel Xeon).", "optB88-vdW single point on a slab in our DFT code, with a search for lower electronic states, 2 runs (96 to 99 atoms): 78 to 108 s each on 16 vCPUs (AMD EPYC).", "RPBE single point on a slab in our DFT code, with a search for lower electronic states, 2 runs (96 to 99 atoms): 94 to 153 s each on 16 vCPUs (Intel Xeon).", "rev-vdW-DF2 force constants of an adsorbate by finite differences in our DFT code (99 atoms): 584 s on 16 vCPUs (AMD EPYC)."]}